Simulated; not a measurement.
{"material": "amorphous Co₇₅Ga₁₂Zr₇B₆", "nominal_atomic_percent": {"B": 6.0, "Co": 75.0, "Ga": 12.0, "Zr": 7.0}, "how_its_cells_were_made": "The learned potential PET-OMat-S 1.0 cooled 4 melts of about 100 atoms (starting temperature 2800 to 3300 K) at 76 to 91 K/ps, with its pressure corrected to DFT's, to 45% of their starting temperature, and then to 300 K in a few ps. VASP, in r²SCAN at one k-point, with collinear spin from a ferromagnetic start, then relaxed each glass's atoms and volume at 0 K. So fast a quench leaves more disorder than a real glass has, and the composition may really crystallise or unmix.", "cell": "Number 2 of 4. One cell's values scatter about the glass's.", "atoms_in_the_cell": {"B": 6, "Co": 76, "Ga": 12, "Zr": 7}, "structure": {"method": "A learned potential's quench, relaxed in r²SCAN by VASP.", "cubic_cell_side_angstrom": 10.593, "positions_angstrom": {"B": [[7.26, 10.48, 7.36], [10.05, 2.53, 10.49], [7.3, 3.89, 8.32], [0.79, 9.57, 4.49], [10.01, 1.36, 2.99], [3.15, 0.05, 3.18]], "Co": [[8.61, 5.49, 8.27], [2.17, 6.68, 2.65], [9.67, 3.0, 4.67], [8.69, 9.37, 10.41], [4.56, 7.39, 3.03], [10.17, 7.4, 9.73], [10.0, 9.11, 5.87], [4.32, 9.0, 9.05], [7.18, 9.96, 1.66], [2.3, 0.48, 4.94], [7.92, 7.22, 9.64], [3.3, 1.95, 10.49], [9.48, 0.69, 1.11], [6.7, 8.1, 3.45], [3.2, 6.99, 4.86], [5.75, 0.69, 6.1], [1.69, 6.45, 0.25], [9.64, 3.04, 1.89], [3.72, 7.89, 7.09], [3.77, 2.04, 6.37], [4.04, 5.89, 1.07], [4.34, 9.3, 4.87], [7.53, 9.37, 5.61], [4.84, 0.94, 8.41], [3.43, 10.31, 6.97], [0.02, 6.91, 1.94], [8.22, 3.1, 9.88], [10.42, 0.82, 4.99], [0.67, 1.02, 9.63], [4.76, 9.7, 2.47], [1.04, 1.77, 1.12], [3.14, 1.83, 2.31], [6.68, 9.76, 9.21], [1.97, 6.26, 6.66], [1.84, 4.99, 4.64], [4.15, 4.77, 5.65], [8.51, 7.73, 1.35], [5.57, 3.32, 3.34], [3.28, 8.23, 0.95], [7.93, 1.49, 5.42], [2.38, 8.84, 3.46], [8.4, 6.41, 3.13], [3.91, 6.82, 9.6], [1.82, 8.75, 6.04], [4.11, 5.68, 7.71], [2.55, 10.38, 9.28], [1.3, 2.64, 5.87], [5.5, 7.29, 5.69], [10.43, 4.92, 6.09], [4.67, 3.67, 1.25], [4.61, 1.13, 4.11], [6.54, 10.46, 3.88], [4.03, 5.14, 3.31], [7.89, 4.11, 3.65], [2.29, 4.08, 7.36], [0.55, 7.16, 4.6], [6.29, 5.16, 9.77], [8.44, 8.75, 7.92], [0.99, 0.14, 2.85], [1.08, 0.45, 7.05], [4.91, 3.4, 7.9], [2.75, 10.47, 1.14], [9.16, 0.36, 6.93], [7.17, 1.87, 7.91], [5.63, 2.71, 9.95], [5.67, 9.25, 7.1], [5.66, 1.42, 1.94], [6.2, 5.44, 4.54], [7.97, 1.54, 3.06], [9.05, 0.7, 9.14], [1.01, 2.51, 3.47], [6.33, 5.14, 7.01], [8.16, 4.03, 6.15], [1.21, 3.39, 9.84], [0.08, 9.53, 8.49], [2.46, 1.95, 8.27]], "Ga": [[10.42, 7.26, 7.26], [7.25, 1.06, 0.02], [10.34, 4.98, 3.44], [3.18, 3.06, 4.28], [4.89, 0.01, 0.15], [7.2, 3.32, 1.39], [6.0, 3.04, 5.7], [6.32, 5.64, 2.07], [1.94, 7.98, 8.82], [3.49, 4.34, 9.71], [6.08, 7.2, 8.21], [0.61, 5.34, 8.73]], "Zr": [[0.63, 9.19, 0.7], [9.38, 5.15, 0.44], [1.93, 4.2, 1.64], [8.25, 6.8, 5.66], [9.19, 9.44, 3.32], [9.97, 2.87, 7.81], [5.9, 7.91, 0.52]]}}, "density": {"method": "The volume that VASP's r²SCAN gave after the learned potential's quench.", "known_error": "Against 31 measured amorphous metals it was 3% high on average, and its root-mean-square error in a change was 9%.", "g_per_cm3": 8.41}}